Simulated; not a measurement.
{"formula": "V3WMn2", "space_group": "P4/mmm", "property": "magnetic ordering temperature, exchange couplings and magnons", "method": {"name": "r²SCAN linear response, with a classical Monte Carlo", "program": "The DFT code and UppASD 6.0.2"}, "notes": ["The spins are turned slightly, with all the electrons free to relax, and the energy is mapped on E = −Σ J e·e over pairs of unit vectors, so a positive J favours parallel spins.", "The Curie–Weiss temperature is much rougher than an ordering temperature, and can have the wrong sign where couplings compete.", "A coupling's neighbours are the number of such pairs that an atom of its first site has, on average.", "An element's sites are numbered as they come in the structure.", "The values leave out spin–orbit coupling.", "The remaining notes are on the crystal's structure and ground state.", "r²SCAN can give a metal moments that are too large, or that the real one lacks, and can choose the wrong order.", "r²SCAN's large moments on V made several metals' volumes over 5% too large in our tests."], "caution": "Some of these results are doubtful; see the notes after them.", "values": {"neel_temperature_K": 2120, "mean_field_temperature_K": 3190, "curie_weiss_temperature_K": -5220, "model_keeps_the_order": true, "magnon_bandwidth_meV": 888, "fastest_magnon_speed_km_per_s": 210, "slowest_magnon_speed_km_per_s": 160, "mean_spins_with_what_they_induce_μB": {"V1": 2.32, "V2": 1.16, "Mn": 2.53}, "chief_couplings": [{"pair": "V1–Mn", "distance_Å": 2.58, "neighbours": 8, "spins": "opposed", "J_meV": -154.7}, {"pair": "V1–Mn", "distance_Å": 4.99, "neighbours": 16, "spins": "opposed", "J_meV": -8.4}, {"pair": "V2–Mn", "distance_Å": 2.62, "neighbours": 4, "spins": "opposed", "J_meV": -99.7}, {"pair": "V2–Mn", "distance_Å": 5.06, "neighbours": 4, "spins": "parallel", "J_meV": -4.7}, {"pair": "Mn–Mn", "distance_Å": 2.91, "neighbours": 1, "spins": "parallel", "J_meV": -16.2}, {"pair": "Mn–Mn", "distance_Å": 3.02, "neighbours": 4, "spins": "parallel", "J_meV": -19.2}, {"pair": "Mn–Mn", "distance_Å": 4.27, "neighbours": 4, "spins": "parallel", "J_meV": -21.1}, {"pair": "V1–V2", "distance_Å": 2.97, "neighbours": 2, "spins": "parallel", "J_meV": -25.1}, {"pair": "V1–V1", "distance_Å": 3.02, "neighbours": 4, "spins": "parallel", "J_meV": -54.2}, {"pair": "V2–V2", "distance_Å": 3.02, "neighbours": 4, "spins": "parallel", "J_meV": 0.5}, {"pair": "V2–V2", "distance_Å": 3.07, "neighbours": 1, "spins": "opposed", "J_meV": -24.2}]}, "structure": {"cell": {"a": 3.019, "c": 9.024}, "sites": [["V", "1a", 0, 0, 0], ["V", "2g", 0, 0, 0.3296], ["W", "1d", 0.5, 0.5, 0.5], ["Mn", "2h", 0.5, 0.5, 0.1615]], "relaxed_in": "r²SCAN", "starting_structure": "a calculated one from the Alexandria database"}, "ground_state": {"method": "r²SCAN", "program": "dft", "energy_above_hull_meV_per_atom": 30, "magnetic_order": "antiferromagnetic"}, "notes_on_the_results": {"notes": ["Its ordering temperature is far above any that has been measured, so it is probably much too high.", "In this calculation it is a metal.", "All of one atom's couplings add up to: V1 +1030, V2 +466, Mn +881 meV. In such a sum each counts as positive where it favours this order. The model fades them out between 12 and 24 Å, and each sum is of the faded ones, though the chief couplings are given whole. In the model, parallel spins lie 974 meV per spin above this order, with the structure held.", "In the model this order is stable against every small turn, so no spiral, canting or other order lies lower.", "Pairs with the small moments of V2 carry 42% of the couplings. Such moments change their size as they turn, which the model leaves out, so the temperatures are rough.", "The magnons are from linear spin-wave theory without anisotropy. The higher magnons would be broadened by the electrons' spin flips.", "The response is on a k-mesh of 768 points, with a smearing of 0.1 eV.", "A metal's distant couplings converge slowly. In our test on 142 metals of up to 16 atoms, by the force theorem, a k-mesh 1.5 times as fine, with the couplings faded out by 36 Å, changed the mean-field temperature by a median 1%. It changed those stiffnesses and magnon speeds that we would give as values by a median 3%, and one in ten by over 14%, and it reversed the order's stability against small turns in 9 of the metals."]}, "run_times": {"this_property": ["r²SCAN single point (12 atoms, 98 k-points, spin-polarised, light settings): 14 s on 4 vCPUs (Intel Xeon).", "r²SCAN single point with exchange couplings (12 atoms, 768 k-points, spin-polarised): 8.4 min on 16 vCPUs (Intel Xeon).", "UppASD, classical Heisenberg Monte Carlo temperature scan with the model's ground state and spin waves (10 spins and 17,838 couplings per cell, supercells of some thousands of spins): 28 min on 4 vCPUs (Intel Xeon).", "Together these used 4.2 vCPU-hours."]}}